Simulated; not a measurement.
{"molecule": "WH6", "what": "How tungsten hexahydride ionises, takes up an electron and breaks into ions, in the gas", "formula": "H6W", "about": "Each species is calculated as one molecule in vacuum, in its lowest form found. Molecules are chosen to fill series, and some have never been made.", "series": ["The ions of WX6, in the gas", "The ions of WHₙ, in the gas", "The ions of WH₆₋ₙFₙ, in the gas", "The ions of WH₆₋ₙClₙ, in the gas", "Ions by the loss of X from WX6, in the gas", "Ions by the loss of H from WHₙ, in the gas", "Ions by the loss of H from WH₆₋ₙFₙ, in the gas", "Ions by the loss of H from WH₆₋ₙClₙ, in the gas"], "method": {"program": "PySCF 2.15.1, with density fitting. Our own code converges most of its orbitals, by direct minimisation, moves the atoms, and does some of its sums in a faster order.", "structures": "Relaxed in ωB97X-D3(BJ) and def2-TZVP (def2-SVP on C and H past 12 atoms), with core potentials beyond Kr, and with diffuse s and p functions for an anion. Differences of its forces gave the harmonic vibrations. Hirshfeld's charges and spins rest on spherical, spin-restricted Hartree–Fock atoms in their ground configurations, with fractional fillings.", "search": "A neutral's shapes, conformers and spins were searched with the learned potential OrbMol-v2, and then with DFT. Each ion was relaxed in its likely spins, first in def2-SVP, from the neutral's structure, from forms that the potential proposed and, with up to 8 atoms, from stretched and bent ones. It's the lowest form that any start reached, even if its bonds changed. Other isomers weren't searched for, and may lie lower.", "energies": "Differences of single points on those structures, with all electrons and scalar relativity (X2C), in x2c-TZVPPall with diffuse s, p and d functions (on H, x2c-TZVPall with a diffuse s). Each electronic state is the lowest found in ωB97X-D3(BJ), and the other methods start from it. Open shells are unrestricted, and so is a singlet where that was found to lower it. The main method is ωB97M-V, whose VV10 term is added after convergence, and B2GP-PLYP is a double hybrid. Each species has the spin that is lowest in ωB97M-V, unless all three other functionals put another lower. PBE0, and r²SCAN more so, tend to spread a hole or an extra electron too widely, which makes such ions too stable. An anion counts only if it holds its electron, in ωB97M-V and at its own structure, since the energy of one that doesn't depends on the basis.", "CCSD(T)": "On BHandHLYP's determinant of the same state, in x2c-QZVPPall with diffuse s to f functions (on H, x2c-TZVPPall with diffuse s and p). The empty orbitals are cut to the natural ones with fillings over about 10⁻⁴, and MP2 adds the rest. The valence is correlated, with the outer core of groups 1 to 12 and the filled d shell of groups 13 and 14. It isn't extrapolated to a complete basis.", "shared_terms": "Every method's value includes the same spin–orbit shift, from two-component X2C with Boettger's screening, in a split-valence basis, with 30% exact and 70% non-collinear Slater exchange, whose spin part is scaled where a transition metal's spin would otherwise change. In tests that scaling itself lowered a state by up to 0.14 eV (2% of an ionisation energy), and which states had it isn't recorded. The shift can also miss much of a degenerate level's lowering, which matters most in small radicals of heavy metals. Adiabatic values and thresholds are for 0 K, with the same unscaled zero-point energies. Vertical ones have none. An affinity is positive where the anion lies below the neutral.", "neutrals_whose_search_was_refined_in_PBE0-D3(BJ)_in_dft": ["WH6", "WH5"]}, "checks_against_measurements": ["On 24 measured vertical ionisation energies of transition metals' compounds (d⁰ and d¹⁰ halides and oxides, metallocenes and two carbonyls), ωB97M-V is off by a mean of 0.22 eV (2.3%), which passes the limit of 5% that was set beforehand, as do its trends. It had no case like this one, so this counts as unchecked.", "On 23 measured adiabatic ionisation energies of transition metals' compounds (small oxides, carbonyls, Cp compounds and three monofluorides), ωB97M-V is off by a mean of 0.22 eV (2.9%), which passes the limit of 5% that was set beforehand, as do its trends. It had no case like this one, so this counts as unchecked.", "On 36 measured adiabatic electron affinities of transition metals' compounds (mostly oxides and carbonyls, with only two halides), ωB97M-V is off by a mean of 0.20 eV (9.8%), which passes the limit of 12% that was set beforehand, as do its trends. It had no case like this one, so this counts as unchecked.", "On 14 measured vertical detachment energies (two thirds of them of metal halides' closed-shell anions), ωB97M-V is off by a mean of 0.13 eV (2.7%), but that is too few to judge. It gave no value for 1 more. Its mean signed error is -2.0%, and its largest is 0.22 eV. Its differences between related molecules are 17% off, and 5 of the 5 that are clearly not zero have the right sign. The other methods' mean errors are PBE0-D3(BJ) 11.1% on 14, r²SCAN-D4 15.0% on 14, B2GP-PLYP-D3(BJ) 5.4% on 14, CCSD(T) 1.2% on 14.", "On 16 measured thresholds of dissociative ionisation (of halomethanes, three hydrides and three carbonyls), ωB97M-V is off by a mean of 0.25 eV (2.1%), which passes the limit of 3% that was set beforehand, as do its trends. It had no case like this one, so this counts as unchecked.", "Vertical affinities and the other thresholds have no check of their own."], "check_of_the_search": "120 of these molecules, of up to 25 atoms, were drawn at random and calculated again from other starts, with twice the search. Of 63 main-group ones, 59 kept their ionisation energies and adiabatic affinity within 0.05 eV (about 0.5% of an ionisation energy), and in 1 a value changed by over 0.2 eV or only one search found the ion. Of 57 with a transition metal, 54 kept their ionisation energies and adiabatic affinity within 0.05 eV (about 0.5% of an ionisation energy), and in none a value changed by over 0.2 eV or only one search found the ion.", "check_in_a_second_code": "Psi4 1.11 repeated ωB97M-V's single points for 56 small molecules drawn at random, from its own first guess and with no search for the electronic state. Of 99 adiabatic ionisation energies and affinities, 88 agree within 0.02 eV (about 0.2% of an ionisation energy, or 1% of an affinity), and 9 differ by over 0.1 eV. In 8 of those Psi4's total energies are the higher, as they would be if it stopped in a higher state. The median difference is 0.3 meV. ", "ionisation": {"vertical_ionisation_energy": {"eV": {"ωB97M-V": 10.84, "PBE0-D3(BJ)": 10.75, "r²SCAN-D4": 10.72, "B2GP-PLYP-D3(BJ)": 10.92, "CCSD(T)": 10.92}, "agreement": "They agree on its sign, and span 0.20 eV (2% of ωB97M-V's).", "of_which_eV": {"spin–orbit": -0.11}}, "adiabatic_ionisation_energy": {"the_ion_is": "rearranged", "eV": {"ωB97M-V": 8.6, "PBE0-D3(BJ)": 8.62, "r²SCAN-D4": 8.7, "B2GP-PLYP-D3(BJ)": 8.66, "CCSD(T)": 8.73}, "agreement": "They agree on its sign, and span 0.13 eV (2% of ωB97M-V's).", "of_which_eV": {"zero-point": -0.04, "spin–orbit": 0.02}}, "the_ion's_relaxation_from_the_neutral's_structure_in_ωB97M-V_eV": -2.33, "the_orbital_that_is_emptied_in_ωB97M-V": {"percent_on": {"W 5d": 66, "H 1s": 33}, "rms_radius_Å": 1.4, "without_that_electron_it_is_a": "doublet"}, "notes": ["WH6⁺ has 2 new H–H contacts at a bonding distance (0.89, 0.97 Å).", "A spectrum is unlikely to show the adiabatic value, since that form is so unlike the neutral, and a barrier may lie between them.", "In the search's def2-SVP, the lowest form with the neutral's bonds is a doublet 0.1 eV higher, which may not be a minimum."]}, "attachment": {"vertical_electron_affinity": {"eV": {"ωB97M-V": 0.9, "PBE0-D3(BJ)": 0.91, "r²SCAN-D4": 0.94, "B2GP-PLYP-D3(BJ)": 0.88, "CCSD(T)": 0.92}, "agreement": "They agree on its sign, and span 0.06 eV (7% of ωB97M-V's).", "of_which_eV": {"spin–orbit": 0.07}}, "adiabatic_electron_affinity": {"eV": {"ωB97M-V": 1.58, "PBE0-D3(BJ)": 1.42, "r²SCAN-D4": 1.4, "B2GP-PLYP-D3(BJ)": 1.41, "CCSD(T)": 1.48}, "agreement": "They agree on its sign, and span 0.18 eV (11% of ωB97M-V's).", "of_which_eV": {"zero-point": 0.24, "spin–orbit": -0.03}}, "anion's_vertical_detachment_energy": {"eV": {"ωB97M-V": 2.56, "PBE0-D3(BJ)": 2.55, "r²SCAN-D4": 2.56, "B2GP-PLYP-D3(BJ)": 2.5, "CCSD(T)": 2.56}, "agreement": "They agree on its sign, and span 0.06 eV (2% of ωB97M-V's).", "of_which_eV": {"spin–orbit": -0.02}}, "the_ion's_relaxation_from_the_neutral's_structure_in_ωB97M-V_eV": -0.55, "the_extra_electron's_orbital_in_the_relaxed_anion_in_ωB97M-V": {"percent_on": {"W 5d": 100}, "rms_radius_Å": 1.2, "without_that_electron_it_is_a": "singlet"}}, "breaking": {"a_threshold_is": "The least energy that an electron has to bring, for two parts at rest in their lowest forms. An ion can appear later than that, since no barrier or rate of breaking is calculated, and attachment happens only at the molecule's resonances, which aren't calculated either. A negative threshold means that the step gives out energy. To break a bond into neutrals or an ion pair, an electron usually has to excite the molecule first, which can take several eV more than the energy given. Only the breaks that are listed were calculated, and another, such as one within a ligand or the loss of H2 or HX, may need less.", "breaks": [{"parts": [{"species": "WH5", "name": "tungsten pentahydride", "spins": {"WH5": "doublet", "WH5⁺": "triplet", "WH5⁻": "triplet"}, "in_ωB97M-V_eV": {"adiabatic ionisation energy, to WH5⁺ (rearranged)": 8.51, "adiabatic electron affinity": 1.49}, "notes": ["WH5⁺ has 1 new H–H contact at a bonding distance (0.83 Å).", "In the search's def2-SVP, the lowest form with the neutral's bonds is a singlet 0.2 eV higher, which may not be a minimum."]}, {"species": "H", "name": "hydrogen atom", "spins": {"H": "doublet", "H⁺": "singlet", "H⁻": "singlet"}, "in_ωB97M-V_eV": {"adiabatic ionisation energy": 13.45, "adiabatic electron affinity": 0.76}}], "thresholds": [{"bond dissociation energy at 0 K": "WH6 → WH5 + H", "eV": {"ωB97M-V": 2.69, "PBE0-D3(BJ)": 2.67, "r²SCAN-D4": 2.72, "B2GP-PLYP-D3(BJ)": 2.69, "CCSD(T)": 2.76}, "agreement": "They agree on its sign, and span 0.09 eV (3% of ωB97M-V's).", "of_which_eV": {"zero-point": -0.3, "spin–orbit": 0.01}}, {"dissociative ionisation": "e⁻ + WH6 → WH5⁺ (rearranged) + H + 2 e⁻", "eV": {"ωB97M-V": 11.2, "PBE0-D3(BJ)": 11.16, "r²SCAN-D4": 11.29, "B2GP-PLYP-D3(BJ)": 11.22, "CCSD(T)": 11.3}, "agreement": "They agree on its sign, and span 0.14 eV (1% of ωB97M-V's).", "of_which_eV": {"zero-point": -0.26, "spin–orbit": 0.04}, "dissociation_energy_of_WH6⁺_into_these_in_ωB97M-V_eV": 2.6}, {"dissociative ionisation": "e⁻ + WH6 → WH5 + H⁺ + 2 e⁻", "eV": {"ωB97M-V": 16.14, "PBE0-D3(BJ)": 16.31, "r²SCAN-D4": 16.32, "B2GP-PLYP-D3(BJ)": 16.27, "CCSD(T)": 16.36}, "agreement": "They agree on its sign, and span 0.22 eV (1% of ωB97M-V's).", "of_which_eV": {"zero-point": -0.3, "spin–orbit": 0.01}, "dissociation_energy_of_WH6⁺_into_these_in_ωB97M-V_eV": 7.54}, {"dissociative attachment": "e⁻ + WH6 → WH5⁻ + H", "eV": {"ωB97M-V": 1.2, "PBE0-D3(BJ)": 1.34, "r²SCAN-D4": 1.42, "B2GP-PLYP-D3(BJ)": 1.39, "CCSD(T)": 1.36}, "agreement": "They agree on its sign, and span 0.22 eV (18% of ωB97M-V's).", "of_which_eV": {"zero-point": -0.52, "spin–orbit": 0.04}, "dissociation_energy_of_WH6⁻_into_these_in_ωB97M-V_eV": 2.78}, {"dissociative attachment": "e⁻ + WH6 → WH5 + H⁻", "eV": {"ωB97M-V": 1.93, "PBE0-D3(BJ)": 2.09, "r²SCAN-D4": 2.04, "B2GP-PLYP-D3(BJ)": 2.18, "CCSD(T)": 2.04}, "agreement": "They agree on its sign, and span 0.25 eV (13% of ωB97M-V's).", "of_which_eV": {"zero-point": -0.3, "spin–orbit": 0.01}, "dissociation_energy_of_WH6⁻_into_these_in_ωB97M-V_eV": 3.51}, {"ion pair": "e⁻ + WH6 → WH5⁺ (rearranged) + H⁻ + e⁻", "eV": {"ωB97M-V": 10.44, "PBE0-D3(BJ)": 10.57, "r²SCAN-D4": 10.61, "B2GP-PLYP-D3(BJ)": 10.71, "CCSD(T)": 10.58}, "agreement": "They agree on its sign, and span 0.27 eV (3% of ωB97M-V's).", "of_which_eV": {"zero-point": -0.26, "spin–orbit": 0.04}}]}], "notes": ["In ωB97M-V the lowest dissociative ionisation here is e⁻ + WH6 → WH5⁺ (rearranged) + H + 2 e⁻, at 11.20 eV. It's the lowest in the other methods too.", "Of the thresholds given, the lowest whose ion keeps its own bonds is e⁻ + WH6 → WH5 + H⁺ + 2 e⁻, at 16.14 eV.", "In ωB97M-V the lowest dissociative attachment here is e⁻ + WH6 → WH5⁻ + H, at 1.20 eV. It's the lowest in the other methods too."]}, "structures": [{"species": "WH6", "spin": "singlet", "in_ωB97X-D3(BJ)": {"parts": [{"part": "W", "count": 1, "Hirshfeld_charge_e": 0.44}, {"part": "H", "count": 3, "distances_Å": {"W–H": 1.709}, "Hirshfeld_charge_e": -0.1}, {"part": "H", "count": 3, "distances_Å": {"W–H": 1.657}, "Hirshfeld_charge_e": -0.05}], "angles_degrees": {"H–W–H": [63, 68, 114, 120]}, "zero_point_energy_eV": 1.254, "harmonic_wavenumbers_cm⁻¹": "685 685 766 833 886 886 923 923 1160 2005 2005 2034 2135 2135 2163", "atoms_Å": "W 0.000 0.000 0.000; H 0.622 0.565 -1.488; H -1.357 -1.026 -0.165; H -0.203 1.228 1.171; H 1.516 -0.593 -0.309; H 1.020 -0.194 1.291; H 0.326 -1.550 0.487"}}, {"species": "WH6⁺", "spin": "doublet", "⟨S²⟩_in_ωB97M-V": 0.75, "starts_relaxed": {"by the learned potential": 18, "by DFT": 8}, "in_ωB97X-D3(BJ)": {"parts": [{"part": "W", "count": 1, "Hirshfeld_charge_e": 0.76, "Hirshfeld_spin": 0.94}, {"part": "H", "count": 2, "distances_Å": {"W–H": 1.77}, "Hirshfeld_charge_e": 0.07, "Hirshfeld_spin": 0.0}, {"part": "H", "count": 2, "distances_Å": {"W–H": 1.683}, "Hirshfeld_charge_e": -0.03, "Hirshfeld_spin": 0.01}, {"part": "H", "count": 1, "distances_Å": {"W–H": 1.774}, "Hirshfeld_charge_e": 0.09, "Hirshfeld_spin": 0.02}, {"part": "H", "count": 1, "distances_Å": {"W–H": 1.784}, "Hirshfeld_charge_e": 0.08, "Hirshfeld_spin": 0.02}], "angles_degrees": {"H–W–H": [29, 32, 57, 84, 86, 88, 100, 116, 117, 120, 121]}, "zero_point_energy_eV": 1.215, "harmonic_wavenumbers_cm⁻¹": "169 352 630 652 754 785 909 1173 1228 1932 1998 2112 2114 2199 2598", "atoms_Å": "W 0.000 0.000 0.000; H 1.065 0.177 -1.403; H -1.314 -1.050 -0.054; H -0.052 1.194 1.185; H 1.524 -0.419 -0.796; H 0.561 -1.043 1.321; H 1.220 -1.086 0.718"}}, {"species": "WH6⁻", "spin": "doublet", "⟨S²⟩_in_ωB97M-V": 0.76, "starts_relaxed": {"by the learned potential": 18, "by DFT": 8}, "in_ωB97X-D3(BJ)": {"parts": [{"part": "W", "count": 1, "Hirshfeld_charge_e": 0.02, "Hirshfeld_spin": 0.94}, {"part": "H", "count": 4, "distances_Å": {"W–H": 1.737}, "Hirshfeld_charge_e": -0.16, "Hirshfeld_spin": 0.0}, {"part": "H", "count": 2, "distances_Å": {"W–H": 1.783}, "Hirshfeld_charge_e": -0.2, "Hirshfeld_spin": 0.02}], "angles_degrees": {"H–W–H": [67, 71, 72, 82, 83, 115, 119, 138, 139, 150]}, "zero_point_energy_eV": 1.016, "harmonic_wavenumbers_cm⁻¹": "258 261 303 632 670 710 727 781 1054 1660 1756 1838 1885 1898 1960", "atoms_Å": "W 0.000 0.000 0.000; H 0.009 0.243 -1.720; H -1.662 -0.217 -0.609; H -0.738 1.269 0.915; H 1.577 0.373 -0.624; H 1.157 0.018 1.354; H -0.214 -1.638 0.511"}}], "run_times": ["ωB97X-D3(BJ) relaxations of a neutral species, with its vibrations, and its single points in four functionals and with spin–orbit coupling, and its ions at that structure, its Hartree–Fock orbitals and its dipole in small fields, in PySCF, 3 runs (1 to 7 atoms): 6 to 275 s each on 4 vCPUs (AMD EPYC).", "CCSD(T) in a quadruple-zeta basis, in PySCF, 9 runs (1 to 7 atoms): 4 to 197 s each on 4 vCPUs (AMD EPYC).", "search over the ions' shapes, conformers and spins, with the learned potential OrbMol-v2, 2 runs (6 to 7 atoms): 28 to 41 s each on 4 vCPUs (AMD EPYC).", "ωB97X-D3(BJ) relaxations of a cation, with its vibrations, and its single points in four functionals and with spin–orbit coupling, in PySCF, 3 runs (1 to 7 atoms): 4 to 467 s each on 4 vCPUs (AMD EPYC).", "ωB97X-D3(BJ) relaxations of an anion, with its vibrations, and its single points in four functionals and with spin–orbit coupling, in PySCF, 3 runs (1 to 7 atoms): 4 to 461 s each on 4 vCPUs (AMD EPYC)."]}